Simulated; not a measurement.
{"material": "amorphous Hf₇₃Zr₁₈Si₉ oxide", "family": "amorphous high-κ oxides", "design": {"base": "Hf", "second": "Si", "second_percent": 9, "third": "Zr", "third_percent": 18, "fourth": null, "fourth_percent": 0, "nitrogen": 0}, "nominal_atomic_percent": {"Hf": 24.33, "O": 66.67, "Si": 3.0, "Zr": 6.0}, "method": "One cell of this glass, which learned potentials quenched from the melt and DFT then relaxed. One cell's values scatter about the glass's. Springs kept the hot anions from pairing. So fast a quench leaves more disorder than a real glass has, and the composition may really crystallise or unmix. VASP then calculated the cells in r²SCAN+rVV10 at one k-point, without spin. A cell counts as relaxed if no force is over 0.15 eV/Å. A learned potential proposes how the ions follow a strain or a field, and directions in which it slides are pinned. That can leave one cell's modulus a fifth too high. The moduli are Voigt's averages, an upper bound. Neighbours are counted within 1.32 times the cation's usual distance to its three nearest anions, and their means are over the cations. The mean bond length averages each kind of bond's median. The formation energy is from the elements' crystals and molecules, whose runs had their own cutoff and k-meshes, with no correction. The electrons' responses are plain r²SCAN's. The spectrum is of independent electrons on a finer mesh, with the empty bands raised by HSE06's shift. Tauc's line is fitted where α is 30,000 to 200,000 per cm, and no gap is given where it ends well below the cells' lowest transitions. The index is at 633 nm, from ε∞ in a finite field, with that spectrum's dispersion.", "check_against_measurements": {"summary": "Against measurements on dense films and bulk glasses of oxides and oxynitrides, this method's mean error, and its root-mean-square error in a change, were: density 1% low and 5% (45 cases); Young's modulus 18% low and 21% (29 cases); index 1% high and 3% (34 cases); dielectric constant κ 3% low and 37% (76 cases); Tauc gap 13% low and 23% (31 cases, and 1 with no value). Over amorphous materials of all sorts, they were 1% high and 2% for 50 bond lengths, and 1% high and 13% for 53 coordination numbers. No formation energy or thermal conductivity was compared.", "properties": {"density": {"bar": "met", "least_change_taken_as_resolved": "12%"}, "Young's modulus": {"bar": "missed, with an error in a change of 21% (23% among films), against a bar of 11% and 64% for predicting no change", "least_change_taken_as_resolved": "26%"}, "refractive index": {"bar": "missed, with an error in a change of 4.1% among films, against a bar of 3.5% and 19% for predicting no change", "least_change_taken_as_resolved": "7%"}, "dielectric constant κ": {"bar": "missed, with an error in a change of 37% (45% among films), against a bar of 15% and 90% for predicting no change", "least_change_taken_as_resolved": "57%"}, "Tauc gap": {"bar": "missed, with an error in a change of 23%, against a bar of 9% and 39% for predicting no change", "least_change_taken_as_resolved": "26%"}, "mean bond length": {"bar": "missed, with an error in a change of 2.7% among films, against a bar of 2% and 22% for predicting no change", "least_change_taken_as_resolved": "4%"}, "mean coordination number": {"bar": "missed, with an error in a change of 13% (15% among films), against a bar of 10% and 69% for predicting no change", "least_change_taken_as_resolved": "17%"}}}, "atoms_in_the_cell": {"Hf": 24, "O": 66, "Si": 3, "Zr": 6}, "density_g_per_cm3": 7.936, "youngs_modulus_gpa": 120.096, "mean_coordination": 6.273, "mean_bond_length_angstrom": 2.081, "formation_energy_ev_per_atom": -3.623, "static_dielectric_constant": 16.63, "refractive_index": 2.04, "tauc_gap_ev": 5.562, "bulk_modulus_gpa": 119.098, "shear_modulus_gpa": 45.083, "electronic_dielectric_constant": 4.045, "hse06_gap_between_levels_at_gamma_ev": 5.453, "failures": [], "structure_from_the_learned_potential": {"cubic_cell_side_angstrom": 10.8, "positions_angstrom": {"Hf": [[4.377, 4.45, 3.865], [5.758, 3.201, 1.116], [9.497, 9.203, 6.627], [9.396, 6.436, 1.647], [10.657, 1.517, 4.323], [1.349, 7.253, 7.216], [5.442, 1.191, 8.715], [7.46, 1.138, 2.756], [2.065, 3.69, 1.15], [8.981, 6.997, 9.094], [8.486, 3.795, 9.705], [0.662, 8.566, 3.151], [9.91, 2.557, 1.467], [1.564, 6.826, 0.066], [6.299, 6.775, 0.377], [6.36, 6.988, 4.661], [2.006, 10.089, 5.334], [5.597, 10.418, 5.424], [3.087, 1.969, 6.572], [10.797, 4.298, 7.165], [3.43, 9.525, 8.815], [8.025, 1.212, 6.772], [5.002, 10.7, 0.913], [0.54, 4.945, 3.867]], "O": [[9.471, 0.48, 5.49], [8.15, 6.213, 4.479], [4.288, 2.975, 8.039], [4.651, 7.848, 8.761], [2.81, 5.253, 10.583], [8.861, 2.451, 3.519], [0.677, 3.013, 2.857], [9.46, 0.635, 2.156], [2.955, 0.022, 10.563], [10.511, 7.997, 8.023], [5.555, 4.988, 0.354], [0.238, 8.713, 5.434], [7.815, 2.752, 0.857], [5.158, 5.253, 8.141], [1.118, 5.57, 8.504], [3.854, 10.176, 2.4], [2.101, 8.072, 9.422], [4.235, 3.222, 5.46], [7.568, 7.133, 1.868], [8.496, 8.954, 9.837], [7.789, 3.196, 6.026], [6.891, 2.997, 8.657], [5.69, 7.353, 6.503], [10.488, 3.55, 5.247], [5.592, 8.842, 4.145], [2.359, 9.087, 7.056], [1.334, 1.238, 5.765], [3.716, 0.35, 5.27], [2.478, 4.946, 4.03], [5.093, 9.859, 7.292], [2.614, 2.825, 10.087], [9.967, 8.688, 1.767], [4.895, 6.405, 3.366], [2.035, 7.936, 1.701], [10.614, 6.79, 3.374], [5.989, 5.017, 5.259], [3.437, 0.686, 8.081], [0.512, 5.843, 5.949], [7.272, 0.341, 8.534], [6.923, 7.188, 9.349], [5.904, 1.524, 6.673], [9.374, 4.622, 2.573], [9.612, 2.402, 8.129], [8.208, 7.818, 7.33], [5.153, 1.767, 10.623], [1.81, 3.391, 7.373], [2.505, 8.48, 4.198], [6.364, 3.764, 3.056], [3.831, 3.565, 2.06], [0.984, 0.973, 9.081], [10.39, 6.918, 10.673], [7.087, 10.355, 1.387], [1.159, 1.749, 0.87], [7.486, 9.903, 6.383], [5.294, 10.106, 9.741], [9.74, 10.695, 7.901], [9.169, 5.072, 8.215], [5.006, 8.239, 0.957], [9.55, 0.896, 10.405], [0.998, 5.314, 1.615], [0.802, 10.576, 3.672], [5.569, 1.408, 2.223], [3.206, 6.275, 7.18], [10.251, 3.563, 10.603], [8.27, 5.557, 10.699], [7.001, 0.745, 4.567]], "Si": [[1.98, 1.306, 10.32], [10.186, 1.054, 8.922], [4.716, 6.725, 7.612]], "Zr": [[7.958, 4.222, 4.229], [8.917, 9.997, 0.642], [3.95, 8.273, 2.711], [3.027, 4.51, 8.685], [6.702, 9.035, 8.284], [5.906, 3.688, 6.874]]}}, "structure_relaxed_by_dft": {"cubic_cell_side_angstrom": 10.77, "positions_angstrom": {"Hf": [[4.386, 4.443, 3.846], [5.724, 3.18, 1.12], [9.466, 9.166, 6.58], [9.387, 6.422, 1.643], [10.633, 1.491, 4.285], [1.346, 7.247, 7.212], [5.432, 1.202, 8.7], [7.426, 1.167, 2.752], [2.055, 3.686, 1.162], [8.946, 6.982, 9.061], [8.452, 3.787, 9.689], [0.677, 8.535, 3.138], [9.881, 2.562, 1.466], [1.552, 6.786, 0.046], [6.299, 6.755, 0.391], [6.379, 6.977, 4.63], [2.007, 10.068, 5.309], [5.584, 10.392, 5.408], [3.087, 1.963, 6.553], [10.763, 4.284, 7.155], [3.415, 9.504, 8.782], [8.0, 1.192, 6.718], [4.981, 10.651, 0.92], [0.532, 4.934, 3.877]], "O": [[9.451, 0.436, 5.451], [8.177, 6.2, 4.486], [4.274, 2.964, 8.018], [4.629, 7.828, 8.727], [2.821, 5.231, 10.567], [8.849, 2.44, 3.516], [0.689, 3.006, 2.863], [9.44, 0.64, 2.166], [2.935, 0.005, 10.545], [10.465, 7.987, 7.995], [5.539, 4.977, 0.367], [0.25, 8.68, 5.405], [7.79, 2.744, 0.863], [5.151, 5.242, 8.114], [1.108, 5.555, 8.511], [3.819, 10.138, 2.407], [2.088, 8.034, 9.366], [4.223, 3.239, 5.451], [7.553, 7.125, 1.9], [8.454, 8.934, 9.816], [7.771, 3.182, 6.034], [6.851, 3.0, 8.66], [5.663, 7.342, 6.46], [10.422, 3.546, 5.24], [5.589, 8.822, 4.125], [2.349, 9.066, 7.028], [1.33, 1.242, 5.735], [3.709, 0.363, 5.26], [2.482, 4.955, 3.965], [5.057, 9.826, 7.262], [2.597, 2.816, 10.069], [9.946, 8.655, 1.768], [4.922, 6.38, 3.324], [2.037, 7.89, 1.683], [10.598, 6.767, 3.369], [5.999, 5.013, 5.229], [3.421, 0.692, 8.073], [0.528, 5.817, 5.938], [7.257, 0.352, 8.491], [6.89, 7.165, 9.321], [5.87, 1.521, 6.651], [9.361, 4.601, 2.575], [9.577, 2.397, 8.105], [8.17, 7.78, 7.293], [5.125, 1.753, 10.608], [1.799, 3.38, 7.354], [2.515, 8.45, 4.192], [6.375, 3.7, 3.056], [3.835, 3.552, 2.057], [0.972, 0.953, 9.056], [10.352, 6.92, 10.63], [7.066, 10.343, 1.397], [1.145, 1.737, 0.879], [7.451, 9.862, 6.352], [5.281, 10.084, 9.706], [9.7, 10.659, 7.861], [9.137, 5.06, 8.205], [5.014, 8.245, 0.947], [9.504, 0.897, 10.374], [0.952, 5.302, 1.576], [0.813, 10.539, 3.645], [5.525, 1.389, 2.235], [3.188, 6.251, 7.15], [10.225, 3.561, 10.564], [8.237, 5.56, 10.688], [6.996, 0.773, 4.578]], "Si": [[1.967, 1.295, 10.297], [10.142, 1.043, 8.89], [4.7, 6.708, 7.576]], "Zr": [[7.968, 4.207, 4.243], [8.888, 9.968, 0.654], [3.94, 8.233, 2.702], [3.018, 4.496, 8.667], [6.67, 9.006, 8.256], [5.89, 3.685, 6.854]]}}, "run_times": ["melt and quench on the learned potential PET-MAD-S 1.6 (with VASP's single points, to correct its pressure), 6 runs (99 to 102 atoms): 3,534 to 7,330 s each on 4 vCPUs (AMD EPYC, Intel Xeon).", "r²SCAN+rVV10 relaxation in VASP, 6 runs (99 to 102 atoms): 289 to 482 s each on 16 vCPUs (AMD EPYC).", "r²SCAN response to a field in VASP, 4 runs (99 to 102 atoms): 1,174 to 1,686 s each on 16 vCPUs (AMD EPYC, Intel Xeon).", "r²SCAN+rVV10 force constants in VASP, 4 runs (99 to 102 atoms): 431 to 867 s each on 16 vCPUs (AMD EPYC, Intel Xeon).", "r²SCAN+rVV10 elastic constants in VASP, 6 runs (99 to 102 atoms): 836 to 1,173 s each on 16 vCPUs (AMD EPYC, Intel Xeon).", "HSE06 levels in VASP, 4 runs (99 to 102 atoms): 216 to 299 s each on 16 vCPUs (AMD EPYC, Intel Xeon).", "r²SCAN optical spectrum in VASP, 4 runs (99 to 102 atoms): 720 to 858 s each on 16 vCPUs (AMD EPYC)."]}